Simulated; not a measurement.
{"series": "Permittivity and gap: perovskite BaTiO₃ with 1 Y for Ti and 1 M for Ti in 8 formula units, in the lowest arrangement found, stress-free", "what_changes": "M", "about": "These values are gathered from the members' own records, and the series may have further members that aren't given here. A pair of members is compared in the methods that have both. The methods disagree on it if two put it in opposite orders, each by more than any stated margin, and it's otherwise too close to tell if one is within that margin. Signs are counted likewise. A percentage is null where the mean size is within the margin. Agreement between methods doesn't show that they're right.", "quantities": [{"quantity": "1000 over the mean static permittivity", "methods_and_checks": ["DFT in VASP at 0 K, in small ordered cells, from structures that the learned potential PET-MAD proposed. Each functional has its own relaxations. A ferroelectric cell's permittivity is that of one frozen domain. So a dopant or strain that makes it more polar can lower it here, and yet raise it at room temperature, by bringing the Curie point nearer. No such permittivity has a check against measurements. Of the checks against measurements that bear on such cells, r²SCAN+rVV10 passed 2 and missed 3, as the members' records say. It missed the check of changes with doping and alloying. A doped cell is one arrangement in one shape of cell, either of which can decide the sign of a change."], "members": [{"member": "Nb", "note": "As the cell repeats, its added Nb and Y atoms form endless rows of sites under 4 Å apart. By formal charges, its ions' shifts give a polarisation in µC/cm² of 25.1 in r²SCAN+rVV10, 25.8 in PBEsol and 23.3 in the LDA. Its own record lists a doubt.", "r²SCAN+rVV10": 27.0, "PBEsol": 24.0, "LDA": 18.1}, {"member": "Ta", "note": "As the cell repeats, its added Ta and Y atoms form endless rows of sites under 4 Å apart. By formal charges, its ions' shifts give a polarisation in µC/cm² of 24 in r²SCAN+rVV10, 24.9 in PBEsol and 22.5 in the LDA. Its own record lists a doubt.", "r²SCAN+rVV10": 19.8, "PBEsol": 18.0, "LDA": 15.3}], "agreement": {"margin": 0.4, "all methods": {"on_each_member's_sign": {"agree": 2, "disagree": 0}, "on_each_pair's_order": {"agree": 1, "disagree": 0}}, "PBEsol against r²SCAN+rVV10": {"on_each_member's_sign": {"agree": 2, "disagree": 0}, "on_each_pair's_order": {"agree": 1, "disagree": 0}, "mean_difference": -2.4, "mean_absolute_difference_as_percent_of_the_mean_size": 10.3, "mean_absolute_difference_in_changes_between_members_as_percent_of_their_mean_size": 16.7}, "LDA against r²SCAN+rVV10": {"on_each_member's_sign": {"agree": 2, "disagree": 0}, "on_each_pair's_order": {"agree": 1, "disagree": 0}, "mean_difference": -6.7, "mean_absolute_difference_as_percent_of_the_mean_size": 28.6, "mean_absolute_difference_in_changes_between_members_as_percent_of_their_mean_size": 61.1}}}, {"quantity": "the permittivity between fields of ±1 MV/cm along the most polarisable axis", "methods_and_checks": ["DFT in VASP at 0 K, in small ordered cells, from structures that the learned potential PET-MAD proposed. Each functional has its own relaxations. Of the checks against measurements that bear on such cells, r²SCAN+rVV10 passed none and missed 1, as the members' records say. A doped cell is one arrangement in one shape of cell, either of which can decide the sign of a change."], "members": [{"member": "Nb", "note": "As the cell repeats, its added Nb and Y atoms form endless rows of sites under 4 Å apart. The field switches it in every functional. Its own record lists a doubt.", "r²SCAN+rVV10": 97.8, "PBEsol": 103.0, "LDA": 165.0}, {"member": "Ta", "note": "As the cell repeats, its added Ta and Y atoms form endless rows of sites under 4 Å apart. The field switches it in the LDA. Its own record lists a doubt.", "r²SCAN+rVV10": 71.3, "PBEsol": 77.2, "LDA": 201.0}], "agreement": {"margin": 2.9, "all methods": {"on_each_member's_sign": {"agree": 2, "disagree": 0}, "on_each_pair's_order": {"agree": 0, "disagree": 1}}, "PBEsol against r²SCAN+rVV10": {"on_each_member's_sign": {"agree": 2, "disagree": 0}, "on_each_pair's_order": {"agree": 1, "disagree": 0}, "mean_difference": 5.55, "mean_absolute_difference_as_percent_of_the_mean_size": 6.6, "mean_absolute_difference_in_changes_between_members_as_percent_of_their_mean_size": 2.6}, "LDA against r²SCAN+rVV10": {"on_each_member's_sign": {"agree": 2, "disagree": 0}, "on_each_pair's_order": {"agree": 0, "disagree": 1}, "mean_difference": 98.4, "mean_absolute_difference_as_percent_of_the_mean_size": 116.4, "mean_absolute_difference_in_changes_between_members_as_percent_of_their_mean_size": 235.8}}}, {"quantity": "the gap, in eV", "methods_and_checks": ["DFT in VASP at 0 K, in small ordered cells, from structures that the learned potential PET-MAD proposed. Each functional has its own relaxations, but for the hybrids and any G₀W₀, which are on the r²SCAN+rVV10 structures. Of the checks against measurements that bear on such cells, HSE06 passed 1 and missed none, as the members' records say. A doped cell is one arrangement in one shape of cell, either of which can decide the sign of a change."], "members": [{"member": "Nb", "note": "As the cell repeats, its added Nb and Y atoms form endless rows of sites under 4 Å apart. Its own record lists a doubt.", "r²SCAN+rVV10": 2.56, "PBEsol": 2.15, "LDA": 1.97, "HSE06": 3.66, "dielectric-dependent hybrid": 3.83}, {"member": "Ta", "note": "As the cell repeats, its added Ta and Y atoms form endless rows of sites under 4 Å apart. Its own record lists a doubt.", "r²SCAN+rVV10": 2.5, "PBEsol": 2.1, "LDA": 1.96, "HSE06": 3.63, "dielectric-dependent hybrid": 3.81}], "agreement": {"margin": 0.02, "all methods": {"on_each_member's_sign": {"agree": 2, "disagree": 0}, "on_each_pair's_order": {"agree": 0, "disagree": 0, "too_close_to_tell": 1}}, "PBEsol against r²SCAN+rVV10": {"on_each_member's_sign": {"agree": 2, "disagree": 0}, "on_each_pair's_order": {"agree": 1, "disagree": 0}, "mean_difference": -0.405, "mean_absolute_difference_as_percent_of_the_mean_size": 16.0, "mean_absolute_difference_in_changes_between_members_as_percent_of_their_mean_size": 16.7}, "LDA against r²SCAN+rVV10": {"on_each_member's_sign": {"agree": 2, "disagree": 0}, "on_each_pair's_order": {"agree": 0, "disagree": 0, "too_close_to_tell": 1}, "mean_difference": -0.565, "mean_absolute_difference_as_percent_of_the_mean_size": 22.3, "mean_absolute_difference_in_changes_between_members_as_percent_of_their_mean_size": 83.3}, "HSE06 against r²SCAN+rVV10": {"on_each_member's_sign": {"agree": 2, "disagree": 0}, "on_each_pair's_order": {"agree": 1, "disagree": 0}, "mean_difference": 1.11, "mean_absolute_difference_as_percent_of_the_mean_size": 44.1, "mean_absolute_difference_in_changes_between_members_as_percent_of_their_mean_size": 50.0}, "dielectric-dependent hybrid against r²SCAN+rVV10": {"on_each_member's_sign": {"agree": 2, "disagree": 0}, "on_each_pair's_order": {"agree": 0, "disagree": 0, "too_close_to_tell": 1}, "mean_difference": 1.29, "mean_absolute_difference_as_percent_of_the_mean_size": 51.0, "mean_absolute_difference_in_changes_between_members_as_percent_of_their_mean_size": 66.7}}}]}